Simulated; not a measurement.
{"formula": "Ba6Sr7", "space_group": "R-3m", "property": "orbital make-up of the electronic states", "method": {"name": "r²SCAN, with Löwdin's projections of the states", "program": "our DFT code", "known_error": "In our tests on 61 crystals, our DFT code and VASP agreed within 0.05 eV on a centre and 1 point on a share nine times in ten, but another choice of orbitals often changes a share by 10 to 60% of itself, and typically moves a centre by 0.1 eV, or by 0.3 for an early metal's d and 0.7 for a metal's p."}, "notes": ["Our DFT code projects the states on free atoms' orbitals, made orthogonal by Löwdin's method, and our own script averages over energy, so counts and shares are approximate.", "A shell's centre is the mean energy of the middle 80% of its filled states, over all its element's atoms, and its marks are the means around their 10% and 90% points. Its count includes its share of the bonds, so a formally empty shell has one too.", "Energies are from the Fermi level, and states are counted down to −17 eV. A shell may have gaps between its marks, so its centre is a mean and needn't be a level. Weight in a distant band can pull a mark far out, and the centre too.", "Densities of states are of both spins, and are converged to about 5%, except beside narrow peaks and in dips. Those at the Fermi level are averaged over about 0.1 eV, so beside a steep edge they take in its tail.", "The rest of the states lies in shells that aren't named, such as most elements' outer s, or in no orbital, as between the atoms. Most metals' empty p shells aren't projected on, so their neighbours' counts and shares take in part of that weight.", "The empty d shells of Ba and Sr are projected on for the shares, and not for the counts.", "The d shells of Ba and Sr are wide enough to take in part of the neighbours' states, so their weight at the Fermi level can be too high.", "These states are calculated without spin–orbit coupling, which would split Ba 5p."], "caution": "The crystal's structure or ground state is in some doubt; see the notes after the results.", "values": {"filled_shells": {"Ba 5p": {"electrons_per_atom": 6.0, "centre_eV": -14.92, "lower_mark_eV": -15.0, "upper_mark_eV": -14.8}}, "states_at_the_fermi_level_per_eV_per_atom": 0.77, "mean_states_per_eV_per_atom_in_ranges_from_the_fermi_level": {"−1.5 to 0 eV": 0.97, "−0.3 to 0 eV": 1.09, "0 to 0.3 eV": 0.79, "0 to 1.5 eV": 1.94}, "shares_at_the_fermi_level_percent": {"Sr 4d": 43, "Ba 5d": 38, "the rest": 19}, "states_at_the_fermi_level_per_eV_per_atom_of_its_element": {"Ba 5d": 0.63, "Sr 4d": 0.62}}, "structure": {"cell": {"a": 8.176, "c": 43.765}, "sites": [["Ba", "6c", 0, 0, 0.1678], ["Ba", "6c", 0, 0, 0.3504], ["Ba", "6c", 0, 0, 0.4534], ["Sr", "3a", 0, 0, 0], ["Sr", "18h", 0.166, 0.834, 0.7437]], "relaxed_in": "r²SCAN", "starting_structure": "a calculated one from the Alexandria database"}, "ground_state": {"method": "r²SCAN", "program": "our DFT code", "energy_above_hull_meV_per_atom": 20, "magnetic_order": "ferromagnetic", "kind_of_order_is_decided_in_this_method": false}, "notes_on_the_results": {"notes": ["Within 1.5 eV of the Fermi level the density of states, per eV and atom and averaged over about 0.1 eV, is highest (2.81) at +0.95 eV. Within 1.5 eV of the Fermi level it is lowest (0.50) at +0.10 eV.", "The remaining notes are on the crystal's structure and ground state.", "The magnetic order is undecided, since no other order was obtained on this structure. DFT often gives a metal weak moments that the real one lacks, so this one's may not be real.", "A distortion to a lower symmetry shifts atoms by up to 0.10 Å, which is averaged out in the structure that is given."]}, "run_times": {"this_property": ["Our DFT code, r²SCAN single point with density of states, 2 runs (13 atoms, 5×5×5 k-mesh, 10×10×10 k-mesh for the density of states, spin-polarised): 25 min each on 16 vCPUs (AMD EPYC).", "Our DFT code, r²SCAN single point with density of states, 2 runs (13 atoms, 8×8×8 k-mesh, 10×10×10 k-mesh for the density of states, spin-polarised): 17 to 18 min each on 32 vCPUs (AMD EPYC).", "Our DFT code, r²SCAN single point with density of states, with its SCF unconverged, 2 runs (13 atoms, 8×8×8 k-mesh, 10×10×10 k-mesh for the density of states, spin-polarised): 12 to 14 min each on 16 vCPUs (AMD EPYC).", "Together these used 39 vCPU-hours.", "Of these, the runs added for the analysis of the shells (methods run: r²SCAN) used 19 vCPU-hours.", "Of these, the runs added for the analysis of the Fermi level (methods run: r²SCAN) used 20 vCPU-hours.", "A calculation may also rest on runs that weren't added for it."]}}